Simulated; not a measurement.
{"property": "XPS core-level shifts at a defect", "host": "monoclinic ZrO₂", "formula": "ZrO2", "space_group": "P2_1/c", "defect": "Al on a site of Zr next to Ge on a site of Zr", "symbol": "Al_Zr–Ge_Zr(-1)", "charge": -1, "series": ["Core-level shifts of Al in monoclinic ZrO₂", "Core-level shifts of Ge in monoclinic ZrO₂", "Core-level shifts of the host's atoms around a guest on a site of Zr next to Ge on a site of Zr in monoclinic ZrO₂"], "method": "Every value is calculated by DFT, and not measured, in the plane-wave PAW program VASP 6.6.1. The cell has 144 sites, on a lattice from r²SCAN in our DFT code, with one mean-value k-point, a cutoff of 410 eV, a finer grid for the density than usual and the PAW files Al_GW, Ge_d_GW, O and Zr_sv. The start is the lowest state of this charge in an earlier search of many sites, shapes and spins, in r²SCAN and HSE06. Its relaxation is in the meta-GGA r²SCAN, as a closed shell. That state's bonds, charges and core levels are used to choose at most three atoms, within 5.5 Å of the defect. On that structure, r²SCAN, the screened hybrid HSE06 and the GGA PBEsol give each one's binding energy as the difference of two total energies (ΔSCF), without and with a whole core hole. Its electron leaves the cell, the valence electrons relax, and the atoms and the other core electrons are held. The hole has no spin, and there is no spin–orbit coupling. Such an energy holds a constant of the PAW file, so only its shift is given, from a reference in the same supercell. Our own code aligns each cell with the perfect one by its far atoms' core levels, and takes out the potential of a charged defect's images, as Kumagai and Oba's point charges (Phys. Rev. B 89, 195205) in the crystal's calculated static permittivity. Bader charges are from critic2, with the smooth valence density summed in the whole density's basins, so they can differ from all-electron ones. The warm-ups start from neutral atoms' density, which in a charged cell draws a harmless warning from VASP's mixer (BRMIX).", "definitions": "A positive shift is to a higher binding energy. It's that between two peaks of one sample, with one Fermi level, in the limit of few defects. A defect that moves the Fermi level also moves all the peaks together, which isn't counted. A charged defect's own potential is counted, with no screening by free carriers or by a nearby defect of the other sign. The initial-state part is from the Kohn–Sham core level in the ground state, and the screening part is the rest, which is negative where the electrons screen the hole better than at the reference. The final state is the one that an SCF with a closed shell reached, and there are no satellites, widths or intensities. Few atoms lie beside a dilute defect, so a shift doesn't show that its peak could be seen. A small v is a vacancy.", "lab_check": "This method missed its lab check, whose mark was a mean miss of 25%. On 36 shifts of a host's atom with one or two known bonds changed, r²SCAN's mean miss was 0.63 eV, or 56% of the measured shifts' mean size (59% in HSE06 and 52% in PBEsol). Of the 34 that were measured at 0.3 eV or more, it gave 33 the right sign and 1 almost no shift, but it gave the smaller shift of Si–H in silicon the wrong sign. All are lines of O, C, Si, Ge or As, so no metal's line was checked, and none was measured at a lone defect in a bulk crystal. They are of the same bond at a surface, at an interface or in a film, where its strain, screening and charge differ. Our shift was too large in 13 of the 14 where our defect was charged (mostly O–H), and too small in 15 of the 22 where it was neutral. On 6 shifts between two forms of a guest, mostly in heavily doped or implanted samples, r²SCAN's mean miss was 2.55 eV (89%), with every sign right. Most of that miss is from two shifts in SiO₂ between forms of opposite charge, which it made about 2.5 times too large.", "known_error": "In our tests in r²SCAN, a cell about twice as large moved 35 shifts at 16 charged defects by a mean 0.02 eV (1.5% of their mean size) and at most 0.08, and 12 shifts at 6 neutral ones by a mean 0.04 eV (6%) and at most 0.15, at a deep defect in silicon. A cutoff of 600 eV with harder PAW files for the light elements moved 20 shifts by a mean 0.01 eV (0.7%). Like atoms' core levels in the perfect cells differ by up to 0.04 eV, and mostly by under 0.01, so a shift of under 0.1 eV means little. Searching 61 defects again, with three times the random moves, found a lower state at 7 of their 183 stable charges (4%).", "notes": ["In our tests on a few gas molecules, the frozen core of this PAW file for Al put two Al 2p shifts a mean 0.15 eV (12%) off all-electron ΔSCF's in PySCF."], "lines": [{"line": "Al 2p", "atom": "Al1", "which": "the defect's own Al", "neighbours_in_r²SCAN": "6 O at 1.88 to 2.23 Å", "Bader_charge_in_r²SCAN_e": 2.53, "against": "the line of Al_Zr(-1) in the same crystal", "shift_eV": {"r²SCAN": -0.28, "HSE06": -0.3, "PBEsol": -0.26}, "agreement_between_methods": "The three methods agree on the sign. They span 0.04 eV, or 14% of their mean size.", "parts_in_r²SCAN_eV": {"initial_state": -0.31, "screening": 0.03}, "alignment_and_images_included_in_r²SCAN_eV": -0.09, "reference_sites_in_r²SCAN": [{"neighbours": "6 O at 1.86 to 2.14 Å", "Bader_charge_e": 2.53}]}, {"line": "Ge 2p", "atom": "Ge2", "which": "the defect's own Ge", "neighbours_in_r²SCAN": "5 O at 1.83 to 1.95 Å", "Bader_charge_in_r²SCAN_e": 2.45, "against": "the line of Ge_Zr(0) in the same crystal", "shift_eV": {"r²SCAN": -0.1, "HSE06": -0.1, "PBEsol": -0.09}, "agreement_between_methods": "The three methods agree that it's within 0.1 eV of zero. They span 0.01 eV.", "parts_in_r²SCAN_eV": {"initial_state": -0.12, "screening": 0.02}, "alignment_and_images_included_in_r²SCAN_eV": -0.24, "reference_sites_in_r²SCAN": [{"neighbours": "6 O at 1.86 to 2.18 Å", "Bader_charge_e": 2.47}]}, {"line": "O 1s", "atom": "O7", "which": "the O whose bonds the defect changes most, or one of several such, which is on or near a site of its own, 1.9 Å from the nearest part of the defect", "neighbours_in_r²SCAN": "1 Al at 1.92 Å and 2 Zr at 2.13 to 2.17 Å", "Bader_charge_in_r²SCAN_e": -1.41, "against": "the line of O on the same kind of site in the perfect crystal", "shift_eV": {"r²SCAN": -0.72, "HSE06": -0.8, "PBEsol": -0.7}, "shift_from_the_mean_line_of_all_its_sites_eV": {"r²SCAN": -0.5, "HSE06": -0.55, "PBEsol": -0.48}, "agreement_between_methods": "The three methods agree on the sign. They span 0.10 eV, or 14% of their mean size.", "parts_in_r²SCAN_eV": {"initial_state": -0.77, "screening": 0.05}, "alignment_and_images_included_in_r²SCAN_eV": -0.34, "reference_sites_in_r²SCAN": [{"is_this_atom's": true, "share": 0.5, "neighbours": "4 Zr at 2.15 to 2.27 Å", "Bader_charge_e": -1.36, "shift_from_the_mean_eV": 0.22}, {"share": 0.5, "neighbours": "3 Zr at 2.05 to 2.16 Å", "Bader_charge_e": -1.3, "shift_from_the_mean_eV": -0.22}]}], "structure_in_r²SCAN": {"shape": "One Al lies on a 7-fold site of Zr, with 6 O at 1.88 to 2.23 Å. One Ge lies on a 7-fold site of Zr, with 5 O at 1.83 to 1.95 Å. Those two atoms are 4.09 Å apart.", "largest_force_eV_per_Å": 0.02, "triplet_above_the_closed_shell_at_this_structure_and_k_point_eV": 4.17, "nearest_and_most_shifted_atoms": {"columns": "atom, x, y and z (Å from the defect's middle), Bader charge (e), and initial-state shift (eV; Al 2p, Ge 2p, O 1s and Zr 3d) from its own site in the perfect crystal, or for one of the defect's own atoms from its reference", "rows": ["Al1 0.244 -1.506 -1.363 +2.53 -0.31", "Ge2 -0.244 1.506 1.364 +2.45 -0.12", "O3 -1.113 2.888 2.195 -1.33 +0.24", "O4 -1.716 0.406 1.142 -1.29 +0.15", "O5 -1.286 -0.430 -1.515 -1.40 -0.45", "O6 0.597 0.337 2.596 -1.32 +0.08", "O7 1.097 -0.463 -0.002 -1.41 -0.77", "O8 -0.686 -2.921 -0.461 -1.42 -0.44", "O9 -0.399 -2.196 -3.045 -1.39 -0.37", "O10 -0.838 2.138 -0.370 -1.30 +0.09", "O11 1.332 2.400 0.653 -1.34 +0.10", "O12 1.825 -2.587 -2.040 -1.44 -0.51", "O13 1.442 0.017 -2.461 -1.38 -0.37", "O14 1.255 2.779 3.333 -1.30 -0.68", "O15 1.722 -2.863 0.708 -1.30 -0.88", "Zr16 -2.101 -1.114 -3.394 +2.66 -0.25", "Zr17 -0.015 -3.668 1.437 +2.65 -0.41", "Zr18 2.131 -1.130 1.780 +2.67 -0.38"]}, "references": {"Al_Zr(-1)": "One Al lies on a 7-fold site of Zr, with 6 O at 1.86 to 2.14 Å.", "Ge_Zr(0)": "One Ge lies on a 7-fold site of Zr, with 6 O at 1.86 to 2.18 Å."}, "primitive_cell_Å": ["5.1534 0.0000 -0.0098", "0.0000 5.2249 0.0000", "-0.8617 0.0000 5.2606"], "supercell_matrix": [[-1, -2, -1], [1, -2, 1], [-2, 1, 1]], "nearest_image_Å": 12.5}, "run_times": ["r²SCAN relaxation in VASP, with core levels and a triplet's single point, 3 runs (144 atoms): 1,116 to 1,751 s each on 16 vCPUs (AMD EPYC).", "r²SCAN relaxation of the perfect cell in VASP, with core levels (144 atoms): 244 s on 16 vCPUs (Intel Xeon).", "r²SCAN single point in VASP, and its Bader charges in critic2, 4 runs (144 atoms): 295 to 491 s each on 16 vCPUs (AMD EPYC, Intel Xeon).", "r²SCAN single points without a core hole and with each, in VASP, from a semilocal warm-up, 4 runs (144 atoms): 377 to 1,033 s each on 16 vCPUs (AMD EPYC, Intel Xeon).", "HSE06 single point without a core hole, in VASP, from a semilocal warm-up, 4 runs (144 atoms): 681 to 1,312 s each on 16 vCPUs (AMD EPYC, Intel Xeon).", "HSE06 single point with a core hole, in VASP, from a semilocal warm-up, 7 runs (144 atoms): 877 to 1,438 s each on 16 vCPUs (AMD EPYC).", "PBEsol single points without a core hole and with each, in VASP, from a semilocal warm-up, 4 runs (144 atoms): 273 to 425 s each on 16 vCPUs (AMD EPYC, Intel Xeon).", "PBEsol single point without a core hole, in VASP, from a semilocal warm-up (144 atoms): 203 s on 16 vCPUs (AMD EPYC)."]}